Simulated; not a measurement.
{"formula": "Zn2GaAsO6", "space_group": "C2/c", "property": "Seebeck coefficient against doping and temperature", "of": {"carriers": "holes"}, "method": {"name": "Boltzmann equation at a constant relaxation time, on HSE06's bands with spin–orbit coupling, as our own script fitted them to its levels and r²SCAN's", "program": "The DFT code and BoltzTraP2 26.3.1", "known_error": "In our only tests with gaps over 1 eV in r²SCAN, on three oxides and TiCoSb, whose gaps reach 2.2 eV, it fell short of all 14 measured coefficients, typically by a third."}, "notes": ["BoltzTraP2 interpolated the bands from 361 k-points that symmetry leaves distinct, and misses further points near the edges by about 2 meV.", "Each mass is that of one parabolic band with as many holes and the same conductivity or Seebeck coefficient.", "The values without an axis are for grains of all orientations side by side. In so low a symmetry the axes are the conductivity's principal ones, which are found anew at each doping and temperature.", "While one sign of carrier conducts, the coefficient depends on how the relaxation time changes with energy, and not on its length. The second set of values has scattering in proportion to the density of states, which in doped crystals missed measurements by more, nearly always falling short, and sometimes had the wrong sign.", "Doping only moves the Fermi level in the static crystal's bands, which is crude at 10²¹ per cm³. Phonon drag and polarons are left out, and whether the crystal can be so doped or so heated isn't calculated.", "The remaining notes are on the crystal's structure and ground state.", "The gap in r²SCAN is typically 20 to 30% too narrow, by our tests."], "caution": "Some of these results are doubtful; see the notes after them.", "structure": {"cell": {"a": 9.515, "b": 8.683, "c": 5.108, "beta": 97.12}, "sites": [["Zn", "8f", 0.1846, 0.0968, 0.293], ["Ga", "4e", 0, 0.4123, 0.25], ["As", "4e", 0, 0.7642, 0.25], ["O", "8f", 0.102, 0.2611, 0.0728], ["O", "8f", 0.1066, 0.4097, 0.6214], ["O", "8f", 0.123, 0.1034, 0.6436]], "relaxed_in": "r²SCAN", "starting_structure": "a calculated one from the Alexandria database"}, "values": {"net_doping_per_cm3": [1e+18, 1e+19, 1e+20, 1e+21], "seebeck_coefficient_microvolt_per_K": {"300 K": [776, 578, 380, 183], "600 K": [839, 640, 442, 245], "900 K": [878, 680, 481, 284]}, "seebeck_coefficient_with_scattering_by_density_of_states_microvolt_per_K": {"300 K": [743, 545, 348, 159], "600 K": [813, 615, 416, 220], "900 K": [856, 658, 459, 262]}, "seebeck_coefficient_by_axis_microvolt_per_K": {"best conducting": {"300 K": [772, 573, 375, 176], "600 K": [821, 623, 424, 225], "900 K": [853, 654, 456, 257]}, "second": {"300 K": [800, 602, 404, 211], "600 K": [880, 682, 484, 287], "900 K": [917, 718, 520, 322]}, "third": {"300 K": [782, 583, 386, 195], "600 K": [877, 679, 481, 286], "900 K": [925, 727, 529, 332]}}, "conductivity_over_relaxation_time_1e18_per_ohm_m_s": {"300 K": [0.0088, 0.088, 0.88, 8.1], "600 K": [0.0061, 0.061, 0.61, 5.7], "900 K": [0.0046, 0.046, 0.46, 4.5]}, "conductivity_over_relaxation_time_by_axis_1e18_per_ohm_m_s": {"best conducting": {"300 K": [0.02, 0.2, 2.0, 18], "600 K": [0.013, 0.13, 1.3, 12], "900 K": [0.0088, 0.088, 0.87, 8.3]}, "second": {"300 K": [0.0033, 0.033, 0.33, 3.2], "600 K": [0.003, 0.03, 0.3, 2.9], "900 K": [0.0028, 0.028, 0.28, 2.7]}, "third": {"300 K": [0.0031, 0.031, 0.31, 2.8], "600 K": [0.0026, 0.026, 0.26, 2.5], "900 K": [0.0024, 0.024, 0.24, 2.4]}}, "fermi_level_below_the_valence_band_top_eV": {"300 K": [-0.18, -0.12, -0.06, 0.01], "600 K": [-0.41, -0.29, -0.17, -0.05], "900 K": [-0.66, -0.48, -0.3, -0.12]}, "conductivity_mass_in_electron_masses": {"300 K": [3.2, 3.2, 3.2, 3.5], "600 K": [4.6, 4.6, 4.7, 4.9], "900 K": [6.1, 6.1, 6.1, 6.3]}, "seebeck_mass_in_electron_masses": {"300 K": [8.9, 8.9, 8.9, 8.3], "600 K": [7.2, 7.2, 7.2, 7.0], "900 K": [6.5, 6.5, 6.5, 6.4]}, "highest_power_factor_over_relaxation_time_1e10_W_per_m_K2_s": {"300 K": 27, "600 K": 34, "900 K": 36}, "doping_at_that_power_factor_per_cm3": {"300 K": 1e+21, "600 K": 1e+21, "900 K": 1e+21}, "seebeck_coefficient_at_that_power_factor_microvolt_per_K": {"300 K": 183, "600 K": 245, "900 K": 284}, "gap_of_these_bands_eV": 3.92}, "ground_state": {"method": "r²SCAN", "program": "dft", "energy_above_hull_meV_per_atom": 37, "magnetic_order": "none"}, "notes_on_the_results": {"notes": ["The bands are r²SCAN's, corrected by a fit to HSE06's own levels at 41 k-points. Near the edges the fit misses a point that is left out of it by about 6 meV, on average.", "The bands have a gap of 3.92 eV, against a gap of 2.67 eV in r²SCAN with spin–orbit coupling.", "Within 0.3 eV of their top, the valence bands have maxima at a point near k = (0.93, 0, −0.22) (2 valleys), at a point near k = (0.1, 0.1, −0.21) (one valley), at the zone-boundary point k = (1, 0, 0) (one valley, 0.04 eV lower), at a point near k = (0.7, 0, −0.39) (2 valleys, 0.12 eV lower) and further off at other points. Here k is in the reciprocal axes of the conventional cell. Valleys with a barrier of under 15 meV between them count as one.", "The highest power factor is sought among the dopings of 10¹⁷ to 10²¹ per cm³ that give the coefficient the carriers' own sign, and leave the Fermi level within 0.5 eV of the gap. At 300, 600 and 900 K it is still rising at one of those limits."]}, "run_times": {"this_property": ["r²SCAN+SOC single point with band energies, 8 runs (20 atoms, 48 k-points): from 13 s (bands at 24 k-points) to 43 s (bands at 60 k-points) on 16 vCPUs, summing to 3.3 min.", "Gaussian-process model of a hybrid's correction to the bands, 3 runs: 2 to 4 s each on 4 vCPUs (AMD EPYC), summing to 8 s.", "HSE06+SOC single point with band energies, 4 runs (20 atoms, 24 k-points, light settings): from 99 s (bands at 9 k-points) to 2.4 min (bands at 6 k-points) on 32 vCPUs (Intel Xeon), summing to 8.1 min.", "BoltzTraP2, band interpolation and Boltzmann transport (20 atoms, 13 bands, 361 irreducible k-points): 10 s on 4 vCPUs (AMD EPYC).", "BoltzTraP2, band interpolation and search for valleys (20 atoms, 13 bands, 361 irreducible k-points): 5 s on 4 vCPUs (AMD EPYC).", "Together these used 5.2 vCPU-hours."]}}